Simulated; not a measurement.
{"formula": "Zr6CoCu", "space_group": "I4/mmm", "property": "plasma frequency and Fermi velocity", "method": {"name": "r²SCAN", "program": "The DFT code and BoltzTraP2 26.3.1", "known_error": "In our tests on 28 metals, its plasma frequencies missed the measured ones by 13% in the median and were mostly too high, most of all in the magnets Fe and FeSn, at 1.7 and 2.6 times the measured."}, "notes": ["BoltzTraP2 interpolated the bands from 759 irreducible k-points. The sums over the Fermi surface are at 300 K, without spin–orbit coupling. The plasma frequency is Drude's, unscreened. All electrons are taken to have one mean free path λ, which isn't calculated. Correlations that make electrons heavier are left out.", "These are the figures of the magnetic order that is given, and can change much with that order.", "The remaining notes are on the crystal's structure and ground state.", "r²SCAN puts the magnetic metals Cr, Fe and Co too low in energy beside many of their compounds, so one that has been made can seem unstable, most of all where that element is among its competing phases.", "r²SCAN can give a metal moments that are too large, or that the real one lacks, and can choose the wrong order."], "structure": {"cell": {"a": 4.554, "c": 15.442}, "sites": [["Zr", "4e", 0, 0, 0.2497], ["Zr", "8g", 0, 0.5, 0.1071], ["Co", "2a", 0, 0, 0], ["Cu", "2b", 0, 0, 0.5]], "relaxed_in": "r²SCAN", "starting_structure": "a calculated one from the Alexandria database"}, "values": {"plasma_frequency_eV": 3.55, "rms_fermi_velocity_1e5_m_per_s": 3.75, "resistivity_times_mean_free_path_1e-16_ohm_m2": 15.8, "lowest_plasma_frequency_eV": 2.94, "highest_plasma_frequency_eV": 3.82, "resistivity_times_mean_free_path_along_best_axis_1e-16_ohm_m2": 13.8, "resistivity_times_mean_free_path_along_worst_axis_1e-16_ohm_m2": 22.5, "spin_polarisation_of_current_percent": 4}, "ground_state": {"method": "r²SCAN", "program": "dft", "energy_above_hull_meV_per_atom": 31, "magnetic_order": "ferromagnetic"}, "notes_on_the_results": {"notes": ["The plasma frequency is 3.82 eV in the ab plane and 2.94 along c, with a root mean square of 3.55.", "The resistivity times λ is 13.8 × 10⁻¹⁶ Ω m² in the ab plane and 22.5 along c, with a harmonic mean of 15.8.", "The mean plasma frequency is 2.56 eV for the majority spin and 2.47 eV for the minority spin, which add in squares. In these sums the two spins have 0.36 and 0.33 states per eV and atom, with root-mean-square velocities of 3.74 and 3.76 × 10⁵ m/s. With one relaxation time, the current's spin polarisation is 4%, in favour of the majority spin."]}, "run_times": {"this_property": ["r²SCAN single point with band energies, 8 runs (8 atoms, 576 k-points, spin-polarised): from 8 s (bands at 60 k-points) to 29 s (bands at 320 k-points) on 16 vCPUs, summing to 2.8 min.", "BoltzTraP2, band interpolation and Boltzmann transport, 4 runs (8 atoms, 19 bands): from 4 s (60 irreducible k-points) to 11 s (759 irreducible k-points) on 4 vCPUs (AMD EPYC), summing to 26 s.", "Together these used 46 vCPU-minutes."]}}